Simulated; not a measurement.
{"material": "HfRu on InGaAs₂(001)", "family": "metallic compounds on III–V and II–VI semiconductors", "design": {"semiconductor": "InGaAs2", "face": "(001)", "contact": "HfRu"}, "name": "HfRu on InGaAs₂(001)", "semiconductor": "InGaAs2", "semiconductor_face": "(001)", "contact": "HfRu", "contact_structure": "relaxed from COD 1538250", "contact_space_group": "Pm-3m", "spin": "none, so any magnetic order is left out", "terminating_element": null, "segregated_element": null, "method": "Periodic cells of alternating semiconductor and contact, each with two interfaces and its own orientation of the contact, which takes the strain. The learned potential PET-MAD chose each cell's endings and arrangement. Our DFT code then relaxed all but the semiconductor's middle in r²SCAN (PAW, 480 eV). A barrier joins r²SCAN's Fermi level to the bulk's HSE06 band edges through the electrostatic potential in that middle, with spin–orbit coupling in the valence edge. It and the interface energy are means of the cell's two interfaces. The interface energy is against the bulk semiconductor and the strained contact, whose strain energy is the learned potential's, at the chemical potentials given, which are in the middle of any range that is left free, and against the pure element for any added atoms. That with no reservoir has each cell at the potentials that favour it least, of those that the two crystals allow with the difference between the two mixed elements held as given. A relaxation has settled once its forces are under 0.12 eV/Å and the next step promises under 0.03 eV, or once they are under 0.35 eV/Å and two steps have gained under 0.03 eV.", "check_against_measurements": {"summary": "This method failed its comparison with measurements on such contacts. Against 47 published barriers of cleanly laid contacts on III–V crystals, nearly all pure metals and two on an antimony-covered face, it was 0.30 eV off (root mean square), and 0.19 eV too low on average. The difference between two contacts on one crystal was 0.22 eV off, which is worse than the 0.17 eV of predicting none, though the difference between two semiconductors under one metal did beat that. These compounds, the ordered alloys and interface energies are unchecked. So these values are this method's, and aren't known to be a real contact's.", "properties": {}}, "notes": ["with one cell, the barrier is that of the arrangement found, and another search could give a different one", "arsenic's chemical potential is against its layers as r²SCAN relaxed them, which lie much further apart than in grey arsenic", "every interface is clean and at 0 K; the search lets the outer 3 to 4 Å of each crystal mix, which for a reactive metal can take up most or all of the contact, as that may be only 11 Å thick", "the search is short and can miss the lowest arrangement, and the barriers have no image lowering or band bending", "the k-mesh is shifted to leave out the zone's centre, so states at a band's very edge aren't sampled; a negative barrier means that the Fermi level lies in the band, and its size is rough", "VASP supplied the band edges' small steps from the k-mesh to the true extrema, and the spin–orbit shift", "the two mixed elements' chemical potentials differ as the energies of formation of InAs and GaAs do, or as nearly as the contact allows", "InGaAs₂ is an ordered crystal, which stands for the alloy with equal parts"], "caution": "Some of these results are doubtful; see the notes after them.", "electron_barrier_eV": -0.0, "hole_barrier_eV": 0.52, "hse06_band_gap_eV": 0.52, "interface_energy_J_per_m2": 0.85, "interface_energy_with_no_reservoir_J_per_m2": 1.66, "values_are": "means over the cells", "cells_without_a_result": 0, "barrier_standard_error_eV": 0.14, "barrier_standard_error_is": "from the 0.14 eV by which such a contact's cells usually scatter", "chemical_potentials_against_the_elements_eV": {"In": -0.36, "Ga": -0.49, "As": -0.36, "Hf": -0.86, "Ru": -0.86}, "cells": [{"contact_face": "(100)", "contact_strains_percent": [1.7, 1.7], "area_angstrom2": 86.3, "formula": "As42Ga17Hf40In20Ru32", "electron_barrier_eV": -0.0, "hole_barrier_eV": 0.52, "interface_energy_J_per_m2": 0.85, "depth_of_the_deepest_atom_whose_bonding_differs_from_the_bulks_angstrom": 4.5, "k_mesh": [4, 4, 1], "largest_force_eV_per_angstrom": 0.09, "relaxation_settled": true, "thickest_mixed_layer_angstrom": 0.0, "contact_atoms": 72, "contact_atoms_over_3.6_angstrom_from_the_semiconductors": 45, "structure_from_the_learned_potential": {"lattice_angstrom": [[4.154, 8.308, 0.0], [-8.308, 4.154, 0.0], [1.762, 4.217, 37.998]], "species": ["Hf", "Hf", "Hf", "Hf", "Hf", "Hf", "Hf", "Hf", "Ru", "Ru", "Ru", "Ru", "Ru", "Ru", "Ru", "Ru", "Hf", "Hf", "Hf", "Hf", "Hf", "Hf", "Hf", "Hf", "As", "As", "As", "As", "As", "As", "In", "In", "In", "In", "In", "As", "As", "As", "As", "As", "Ga", "Ga", "Ga", "Ga", "Ga", "As", "As", "As", "As", "As", "In", "In", "In", "In", "In", "As", "As", "As", "As", "As", "Ga", "Ga", "Ga", "Ga", "Ga", "As", "As", "As", "As", "As", "In", "In", "In", "In", "In", "As", "As", "As", "As", "As", "Ga", "Ga", "Ga", "Ga", "Ga", "As", "As", "As", "As", "As", "In", "In", "In", "In", "In", "As", "Ga", "Ga", "As", "As", "As", "As", "As", "Hf", "Hf", "Hf", "Hf", "Hf", "Hf", "Hf", "Hf", "Ru", "Ru", "Ru", "Ru", "Ru", "Ru", "Ru", "Ru", "Hf", "Hf", "Hf", "Hf", "Hf", "Hf", "Hf", "Hf", "Ru", "Ru", "Ru", "Ru", "Ru", "Ru", "Ru", "Ru", "Hf", "Hf", "Hf", "Hf", "Hf", "Hf", "Hf", "Hf", "Ru", "Ru", "Ru", "Ru", "Ru", "Ru", "Ru", "Ru"], "cartesian_positions_angstrom": [[-4.375, 9.51, -16.756], [-2.296, 3.267, -16.74], [-0.211, 7.431, -16.754], [0.821, 4.313, -16.723], [-1.258, 10.549, -16.722], [-3.337, 6.387, -16.721], [2.894, 8.462, -16.684], [-6.458, 5.347, -16.682], [-2.302, 8.453, -15.176], [1.872, 6.381, -15.116], [-0.214, 2.239, -15.096], [-1.254, 5.371, -15.117], [0.808, 9.492, -15.099], [-4.369, 4.328, -15.101], [-5.398, 7.426, -15.093], [-3.348, 11.572, -15.099], [-2.31, 3.255, -13.575], [-4.31, 9.461, -13.552], [0.891, 4.428, -13.474], [-0.212, 7.504, -13.532], [-1.269, 10.426, -13.458], [-3.279, 6.502, -13.402], [-6.446, 5.359, -13.366], [2.722, 8.391, -13.338], [-0.267, 2.269, -12.375], [-1.191, 5.366, -12.284], [-4.325, 4.229, -12.32], [-3.41, 11.552, -12.348], [-5.401, 7.538, -12.131], [-1.915, 8.551, -11.614], [1.954, 6.618, -10.746], [-2.098, 1.348, -10.375], [-6.238, 5.579, -10.151], [-2.037, 6.484, -9.932], [-2.123, 10.656, -9.922], [-0.073, 2.04, -8.72], [0.197, 6.268, -8.676], [-4.414, 10.419, -8.747], [-4.021, 2.122, -8.659], [-4.214, 6.232, -8.582], [-4.073, 4.166, -7.221], [-4.212, 8.375, -7.3], [-0.047, 0.002, -7.297], [0.02, 4.136, -7.347], [0.019, 8.343, -7.273], [-6.231, 4.137, -5.954], [2.053, 4.147, -5.928], [2.071, 8.314, -5.898], [-2.01, 4.162, -5.914], [-2.095, 8.317, -5.961], [-2.077, 10.385, -4.323], [-6.231, 6.231, -4.323], [2.077, 6.231, -4.323], [-2.077, 2.077, -4.323], [-2.077, 6.231, -4.323], [-4.154, 2.077, -2.726], [-4.154, 6.231, -2.726], [-4.154, 10.385, -2.726], [0.0, 2.077, -2.726], [0.0, 6.231, -2.726], [-4.154, 4.154, -1.363], [-4.154, 8.308, -1.363], [0.0, 0.0, -1.363], [0.0, 4.154, -1.363], [0.0, 8.308, -1.363], [-6.231, 4.154, 0.0], [2.077, 4.154, 0.0], [2.077, 8.308, 0.0], [-2.077, 4.154, 0.0], [-2.077, 8.308, 0.0], [-2.077, 10.385, 1.597], [-6.231, 6.231, 1.597], [2.077, 6.231, 1.597], [-2.077, 2.077, 1.597], [-2.077, 6.231, 1.597], [-4.154, 2.077, 3.195], [-4.154, 6.231, 3.195], [-4.154, 10.385, 3.195], [0.0, 2.077, 3.195], [0.0, 6.231, 3.195], [-4.154, 4.154, 4.557], [-4.154, 8.308, 4.557], [0.0, 0.0, 4.557], [0.0, 4.154, 4.557], [0.0, 8.308, 4.557], [-6.26, 4.155, 5.895], [2.108, 4.205, 6.035], [2.092, 8.251, 6.002], [-2.075, 4.082, 5.862], [-2.082, 8.407, 5.945], [-2.303, 6.219, 7.275], [-5.558, 6.206, 7.352], [2.798, 6.248, 7.634], [-2.124, 2.06, 7.555], [-2.512, 10.486, 7.595], [-4.323, 2.532, 9.063], [-4.272, 4.974, 9.366], [-1.675, 5.641, 9.717], [-0.804, 2.378, 9.884], [1.506, 6.567, 10.104], [-3.569, 11.662, 10.382], [-5.739, 7.449, 10.379], [-2.477, 8.334, 10.414], [-4.698, 9.566, 11.482], [-1.437, 10.562, 11.499], [0.352, 4.359, 11.474], [-6.816, 5.439, 11.589], [2.557, 8.659, 11.539], [-2.746, 3.412, 11.485], [-3.677, 6.36, 11.753], [-0.429, 7.432, 11.749], [-3.651, 11.646, 13.195], [-2.593, 8.526, 13.22], [-5.747, 7.51, 13.224], [-0.519, 2.306, 13.236], [0.53, 9.573, 13.197], [1.563, 6.433, 13.248], [-4.71, 4.345, 13.231], [-1.566, 5.387, 13.255], [-4.687, 9.571, 14.808], [-1.567, 10.602, 14.809], [0.504, 4.366, 14.818], [-6.766, 5.406, 14.834], [2.588, 8.53, 14.825], [-2.61, 3.33, 14.816], [-3.651, 6.448, 14.881], [-0.523, 7.486, 14.888], [-2.61, 8.53, 16.442], [-1.57, 5.408, 16.458], [1.549, 6.447, 16.46], [-5.727, 7.492, 16.443], [-4.687, 4.367, 16.445], [0.508, 9.566, 16.453], [-0.534, 2.295, 16.448], [-3.648, 11.639, 16.436], [-3.648, 6.448, 18.065], [-2.609, 3.334, 18.042], [0.504, 4.372, 18.062], [-6.764, 5.411, 18.045], [-1.57, 10.606, 18.048], [-0.532, 7.487, 18.068], [2.583, 8.528, 18.055], [-4.688, 9.566, 18.061], [-2.613, 8.53, 19.673], [-1.569, 5.411, 19.662], [1.546, 6.446, 19.684], [-5.728, 7.494, 19.674], [-4.686, 4.373, 19.643], [0.506, 9.566, 19.672], [-0.532, 2.298, 19.655], [-3.651, 11.639, 19.672]]}, "structure_relaxed_in_r2scan": {"lattice_angstrom": [[4.154, 8.308, 0.0], [-8.308, 4.154, 0.0], [1.79, 4.257, 37.956]], "species": ["Hf", "Hf", "Hf", "Hf", "Hf", "Hf", "Hf", "Hf", "Ru", "Ru", "Ru", "Ru", "Ru", "Ru", "Ru", "Ru", "Hf", "Hf", "Hf", "Hf", "Hf", "Hf", "Hf", "Hf", "As", "As", "As", "As", "As", "As", "In", "In", "In", "In", "In", "As", "As", "As", "As", "As", "Ga", "Ga", "Ga", "Ga", "Ga", "As", "As", "As", "As", "As", "In", "In", "In", "In", "In", "As", "As", "As", "As", "As", "Ga", "Ga", "Ga", "Ga", "Ga", "As", "As", "As", "As", "As", "In", "In", "In", "In", "In", "As", "As", "As", "As", "As", "Ga", "Ga", "Ga", "Ga", "Ga", "As", "As", "As", "As", "As", "In", "In", "In", "In", "In", "As", "Ga", "Ga", "As", "As", "As", "As", "As", "Hf", "Hf", "Hf", "Hf", "Hf", "Hf", "Hf", "Hf", "Ru", "Ru", "Ru", "Ru", "Ru", "Ru", "Ru", "Ru", "Hf", "Hf", "Hf", "Hf", "Hf", "Hf", "Hf", "Hf", "Ru", "Ru", "Ru", "Ru", "Ru", "Ru", "Ru", "Ru", "Hf", "Hf", "Hf", "Hf", "Hf", "Hf", "Hf", "Hf", "Ru", "Ru", "Ru", "Ru", "Ru", "Ru", "Ru", "Ru"], "cartesian_positions_angstrom": [[-4.416, 9.457, -16.798], [-2.339, 3.216, -16.78], [-0.259, 7.374, -16.772], [0.779, 4.253, -16.738], [-1.304, 10.491, -16.733], [-3.382, 6.328, -16.746], [2.852, 8.411, -16.733], [-6.499, 5.289, -16.67], [-2.362, 8.397, -15.245], [1.821, 6.323, -15.193], [-0.281, 2.183, -15.154], [-1.288, 5.309, -15.188], [0.769, 9.443, -15.143], [-4.404, 4.249, -15.163], [-5.453, 7.359, -15.136], [-3.407, 11.526, -15.166], [-2.352, 3.228, -13.655], [-4.4, 9.417, -13.667], [0.841, 4.383, -13.522], [-0.238, 7.462, -13.574], [-1.316, 10.36, -13.466], [-3.333, 6.428, -13.506], [-6.49, 5.292, -13.355], [2.72, 8.366, -13.455], [-0.328, 2.239, -12.377], [-1.232, 5.388, -12.287], [-4.35, 4.166, -12.357], [-3.479, 11.437, -12.376], [-5.383, 7.505, -12.178], [-1.631, 8.534, -11.514], [1.881, 6.577, -10.862], [-2.046, 1.221, -10.231], [-6.251, 5.539, -10.175], [-1.984, 6.447, -9.865], [-2.084, 10.678, -9.942], [-0.021, 2.078, -8.668], [0.262, 6.263, -8.627], [-4.413, 10.436, -8.78], [-4.002, 2.149, -8.618], [-4.22, 6.246, -8.598], [-4.06, 4.192, -7.209], [-4.193, 8.402, -7.333], [-0.02, -0.002, -7.303], [0.051, 4.157, -7.31], [0.013, 8.351, -7.258], [-6.218, 4.144, -5.938], [2.09, 4.15, -5.912], [2.085, 8.317, -5.893], [-1.994, 4.17, -5.895], [-2.101, 8.322, -5.95], [-2.077, 10.385, -4.323], [-6.231, 6.231, -4.323], [2.077, 6.231, -4.323], [-2.077, 2.077, -4.323], [-2.077, 6.231, -4.323], [-4.154, 2.077, -2.726], [-4.154, 6.231, -2.726], [-4.154, 10.385, -2.726], [0.0, 2.077, -2.726], [0.0, 6.231, -2.726], [-4.154, 4.154, -1.363], [-4.154, 8.308, -1.363], [0.0, 0.0, -1.363], [0.0, 4.154, -1.363], [0.0, 8.308, -1.363], [-6.231, 4.154, 0.0], [2.077, 4.154, 0.0], [2.077, 8.308, 0.0], [-2.077, 4.154, 0.0], [-2.077, 8.308, 0.0], [-2.077, 10.385, 1.597], [-6.231, 6.231, 1.597], [2.077, 6.231, 1.597], [-2.077, 2.077, 1.597], [-2.077, 6.231, 1.597], [-4.154, 2.077, 3.195], [-4.154, 6.231, 3.195], [-4.154, 10.385, 3.195], [0.0, 2.077, 3.195], [0.0, 6.231, 3.195], [-4.154, 4.154, 4.557], [-4.154, 8.308, 4.557], [0.0, 0.0, 4.557], [0.0, 4.154, 4.557], [0.0, 8.308, 4.557], [-6.254, 4.152, 5.899], [2.091, 4.233, 5.989], [2.082, 8.278, 5.999], [-2.07, 4.111, 5.862], [-2.067, 8.384, 5.95], [-2.111, 6.216, 7.391], [-5.564, 6.251, 7.338], [2.8, 6.256, 7.624], [-2.127, 2.099, 7.57], [-2.553, 10.461, 7.602], [-4.378, 2.604, 9.06], [-4.159, 5.025, 9.316], [-1.655, 5.589, 9.892], [-0.818, 2.383, 9.917], [1.497, 6.53, 10.088], [-3.587, 11.679, 10.414], [-5.718, 7.373, 10.272], [-2.438, 8.355, 10.365], [-4.687, 9.528, 11.465], [-1.47, 10.576, 11.527], [0.441, 4.34, 11.51], [-6.849, 5.439, 11.638], [2.556, 8.605, 11.574], [-2.737, 3.326, 11.553], [-3.689, 6.39, 11.766], [-0.4, 7.479, 11.733], [-3.669, 11.621, 13.208], [-2.588, 8.507, 13.217], [-5.758, 7.498, 13.202], [-0.542, 2.279, 13.248], [0.51, 9.576, 13.226], [1.532, 6.441, 13.239], [-4.72, 4.35, 13.227], [-1.577, 5.366, 13.199], [-4.696, 9.558, 14.763], [-1.586, 10.591, 14.79], [0.489, 4.356, 14.788], [-6.781, 5.396, 14.815], [2.577, 8.516, 14.811], [-2.621, 3.317, 14.804], [-3.66, 6.436, 14.858], [-0.541, 7.476, 14.848], [-2.627, 8.522, 16.406], [-1.582, 5.403, 16.407], [1.546, 6.43, 16.418], [-5.742, 7.483, 16.404], [-4.703, 4.358, 16.41], [0.492, 9.554, 16.426], [-0.553, 2.29, 16.42], [-3.665, 11.631, 16.412], [-3.664, 6.445, 18.022], [-2.625, 3.328, 17.998], [0.495, 4.368, 18.007], [-6.778, 5.404, 17.992], [-1.587, 10.597, 18.005], [-0.543, 7.482, 18.01], [2.571, 8.519, 18.015], [-4.701, 9.556, 18.018], [-2.631, 8.523, 19.606], [-1.585, 5.401, 19.594], [1.534, 6.438, 19.614], [-5.735, 7.487, 19.602], [-4.696, 4.366, 19.572], [0.492, 9.556, 19.605], [-0.545, 2.29, 19.587], [-3.666, 11.623, 19.616]]}}], "notes_on_the_results": {"notes": ["in cell 1 the two interfaces together are rich in the semiconductor's anions, as the search could choose among a face's endings and add atoms; a real contact with fewer to draw on could have another barrier", "at electron barriers under 0.17 eV the Fermi level is inside r²SCAN's own conduction band, whose electrons may hold the barrier up", "the search could add or remove atoms at the chemical potentials given, as if from a reservoir, and the interface energy includes what that gained; had the two crystals been their only source, with pure elements left over or the alloy's proportions shifted, the same cells would give 1.66 J/m², or less if those elements reacted in turn", "along (001) this ordered alloy is a stack of pure planes, and the search tried only three of each face's four endings, so which parent compound's layer meets the contact, and a surplus of up to a plane, may come from that limit or from only a slight preference", "the calculated gap is 0.2 to 0.4 eV narrower than the measured one"]}, "run_times": ["structure search with the learned potential PET-MAD, 4 runs (115 to 169 atoms): 371 to 650 s each on 16 vCPUs (AMD EPYC, Intel Xeon).", "r²SCAN relaxation in our DFT code (151 atoms): 524 s on 16 vCPUs (AMD EPYC).", "r²SCAN single point in our DFT code (151 atoms): 1,099 s on 60 vCPUs (AMD EPYC)."]}